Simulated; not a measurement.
{"formula": "Li4Y3ThS8", "space_group": "R-3m", "property": "relaxed structure and formation energy", "method": {"name": "r²SCAN", "program": "our DFT code", "known_error": "On compounds other than oxides and halides in our tests, it missed measured formation enthalpies by 0.06 eV per atom and volumes by 1.6% on average. Its competing phases and elements may have used any of our builds. Put on one zero, their energies agreed within 0.13 meV per atom in nine of ten, but about one magnetic run in fifty ended in another state."}, "notes": ["A learned potential took the relaxation's first steps, and DFT finished it. No distortion of lower symmetry was looked for, except any that an order of spins or orbitals brings, so the crystal may be unstable against one.", "The values with spin–orbit coupling rest on a further run, with no atom moved. All the others leave it out. In our tests on ThN and ThTe, the coupling raised the formation energy by 0.01 eV per atom in our DFT code, but by 0.06 and 0.03 in VASP.", "The hull is built from a list of measured and predicted phases of these elements, in the same method. Most of those were relaxed by a learned potential and then loosely by DFT, which in a few left the potential's cell as it was.", "In our tests the cohesive energies of 22 transition metals missed by 0.4 eV per atom on average, and a compound carries its elements' errors in proportion.", "In our tests the cohesive energies of Th to Cm missed by up to 1 eV per atom.", "The states at the Fermi level are averaged over about 0.1 eV.", "A label such as Li1 counts that element's sites, in the structure's order.", "The formation energy is relative to bcc Li, hcp Y (ferromagnetic in r²SCAN, unlike the real metal; the moments lower that metal by about 40 meV per Y atom), fcc Th and orthorhombic S₈.", "Our list of phases has no other structure of this formula, so none was compared.", "Thorium has no stable isotope, so this crystal is radioactive."], "values": {"formation_energy_eV_per_atom": -2.046, "energy_above_hull_meV_per_atom": 36, "cohesive_energy_eV_per_atom": 5.06, "band_gap_eV": 0.0, "states_at_fermi_level_per_eV_per_atom": 0.23, "unenhanced_sommerfeld_coefficient_mJ_per_K2_per_mol_of_atoms": 0.54, "density_g_per_cm3": 3.93, "volume_Å3_per_atom": 20.65, "magnetic_order": "none", "formation_energy_with_spin_orbit_eV_per_atom": -2.046, "band_gap_with_spin_orbit_eV": 0.0, "states_at_fermi_level_with_spin_orbit_per_eV_per_atom": 0.23, "dimensions_of_bonding": 3, "is_polar": false, "nearest_neighbours_Å": {"Li–S": 2.7, "Y–S": 2.75, "Th–S": 2.79}, "neighbours": {"Li1": "6 S at 2.70 Å [LiS₆ octahedron]", "Li2": "6 S at 2.74 Å [LiS₆ octahedron, angles 87 to 93°]", "Y": "6 S at 2.75 Å [YS₆ octahedron]", "Th": "6 S at 2.79 Å [ThS₆ octahedron]", "S1": "3 Li at 2.74 Å and 3 Y at 2.75 Å", "S2": "3 Li (1 at 2.70 and 2 at 2.74 Å), 2 Y at 2.75 Å and 1 Th at 2.79 Å"}, "shortest_distances_of_other_pairs_Å": {"Li–Y": 3.84, "Li–Th": 3.84, "Li–Li": 3.92, "Y–Y": 3.92, "Y–Th": 3.92}, "lowest_mixture_of_other_formulas": [{"formula": "LiYS2", "space_group": "R-3m", "share_of_atoms": 0.75, "formation_energy_eV_per_atom": -2.123, "structure_is_from": "the Materials Project"}, {"formula": "Th2S3", "space_group": "Pnma", "share_of_atoms": 0.156, "formation_energy_eV_per_atom": -2.229, "structure_is_from": "the Materials Project"}, {"formula": "Li2S", "space_group": "Fm-3m", "share_of_atoms": 0.094, "formation_energy_eV_per_atom": -1.511, "structure_is_from": "the Materials Project"}], "energy_above_that_mixture_meV_per_atom": 36}, "structure": {"cell": {"a": 7.849, "c": 18.58}, "sites": [["Li", "3a", 0, 0, 0], ["Li", "9e", 0.5, 0, 0], ["Y", "9d", 0.5, 0, 0.5], ["Th", "3b", 0, 0, 0.5], ["S", "6c", 0, 0, 0.2502], ["S", "18h", 0.1645, 0.8355, 0.0814]], "relaxed_in": "r²SCAN", "before_relaxation": {"source": "a calculated one from the Alexandria database", "space_group": "R-3m", "cell": {"a": 7.855, "c": 18.604}, "sites": [["Li", "3a", 0, 0, 0], ["Li", "9e", 0.5, 0, 0], ["Y", "9d", 0.5, 0, 0.5], ["Th", "3b", 0, 0, 0.5], ["S", "6c", 0, 0, 0.2508], ["S", "18h", 0.1648, 0.8352, 0.081]]}}, "notes_on_the_results": {"notes": ["Through its 6 S, Li1 shares edges with 6 Li and 6 Y, and corners with 6 Th. Through its 6 S, Li2 shares edges with 6 Li, 4 Y and 2 Th, and corners with 6 Y. Through its 6 S, Y shares edges with 6 Li, 4 Y and 2 Th, and corners with 6 Li. Through its 6 S, Th shares edges with 6 Li and 6 Y, and corners with 6 Li.", "No lower state came from starting with parallel spins.", "Its Fermi level lies about 0.5 eV above a gap of about 2.4 eV, with 1 electron between them for every 16 atoms."]}, "run_times": {"relaxation_and_ground_state": ["The learned potential PET-MAD, first guess at the structure, which DFT may not use (16 atoms): 13 s on 4 vCPUs (AMD EPYC).", "Our DFT code, r²SCAN single point, 4 runs (16 atoms): from 10 s to 21 s (both of those: 98 k-points, spin-polarised, light settings) on 4 vCPUs, summing to 62 s.", "Our DFT code, r²SCAN single point (16 atoms, 9×9×9 k-mesh): 17 s on 16 vCPUs (Intel Xeon).", "Our DFT code, r²SCAN relaxation (16 atoms, 5×5×5 k-mesh, 5 steps): 7 s on 16 vCPUs (Intel Xeon).", "Our DFT code, r²SCAN single point with band energies (16 atoms, 5×5×5 k-mesh, bands at 101 k-points): 8 s on 16 vCPUs (Intel Xeon).", "Our DFT code, r²SCAN single point with density of states (16 atoms, 4×4×4 k-mesh, 8×8×8 k-mesh for the density of states): 11 s on 16 vCPUs (Intel Xeon).", "Our DFT code, r²SCAN+SOC single point with density of states (16 atoms, 4×4×4 k-mesh, 8×8×8 k-mesh for the density of states): 37 s on 16 vCPUs (Intel Xeon).", "Together these used 26 vCPU-minutes."]}}